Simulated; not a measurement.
{"what": "the F 1s, Hf 4f and O 1s XPS lines at a defect", "defect": "a vacancy of O", "passivant": "2 F", "place": "0.2 Å into the amorphous HfO₂ from interface 1, amorphous InGa₃Zn₂O₈ under amorphous HfO₂", "stack": "amorphous HfO₂ on amorphous InGa₃Zn₂O₈", "series": ["XPS lines: 2 F at the O vacancy of amorphous HfO₂ in a stack of amorphous HfO₂ on amorphous InGa₃Zn₂O₈, by its depth at interface 1, amorphous InGa₃Zn₂O₈ under amorphous HfO₂", "XPS lines: 2 F, at the vacancy that O113 leaves in a stack of amorphous HfO₂ on amorphous InGa₃Zn₂O₈, and in stacks made from the same glass, by the channel's share of In among In and Ga"], "model": "The clean cell has 260 atoms and is 11.0 × 11.0 Å in the plane. It repeats 14 Å of amorphous InGa₃Zn₂O₈ and 12 Å of amorphous HfO₂, with no vacuum. The periodic stack has 14 Å of amorphous InGa₃Zn₂O₈ and 12 Å of amorphous HfO₂, with two abrupt interfaces and no hydrogen. Both glasses were melted and quenched together, with walls to keep their cations from mixing, on the learned potential NEP89, and then annealed on the learned potential PET-MAD, while a restraint kept the layers from polarising along the normal. This one was chosen from 8 that r²SCAN relaxed, by their energies, gaps, built-in fields and odd coordinations. It was quenched as InGaZnO₄, and Ga then replaced half of the In, evenly in depth and on the sites with fewer neighbours. r²SCAN aged it by keeping whichever of 601 local disturbances lowered it, and relaxed its atoms and its period at a fixed area. The glass rearranged on that replacement, with atoms moving by up to 2.3 Å, so a site may have other neighbours than in the InGaZnO₄ stack. It is one model of many possible local structures.", "method": "XPS binding energies by ΔSCF in VASP 6.6.1, with plane waves to 420 eV and PAW potentials, in the screened hybrid HSE06, the meta-GGA r²SCAN and the GGA PBEsol, each self-consistent. A binding energy is the total energy with one core electron taken from one atom, less the ground state's, with the atoms held. The valence electrons relax about the hole. The hole is spherical and has no spin, and the other core electrons are frozen, so there are no multiplets, spin–orbit splittings, satellites or widths. The structures were relaxed beforehand in our DFT code's HSE06. The runs have the one k-point (¼, ¼, ¼). The electron leaves the cell, and the hole's periodic images are removed by this study's own solution of Komsa and Pasquarello's model, with the layers' calculated optical permittivities. That leaves a lone hole at its nearest interface, with the thick layer on each side going on for ever, and with any layer of under 8.5 Å between them as it is. No layer has free carriers. The defect has the lowest form that a search found near its site, from starts that were built by rule or proposed by learned potentials. It's named as it was built, and its bonds show what it became. Only a few of the added and near atoms have a hole. Most near ones were picked for a bond to an added atom or for the largest change of their potential in our DFT code, so they aren't typical. Each charge has the spin that a search for lower electronic states found in our DFT code, and keeps it with the hole. Of the charges that stayed at the defect, those given are up to three that HSE06 has lowest as the Fermi level crosses the upper half of the gap of amorphous InGa₃Zn₂O₈, with the one at its top, and the neutral one of a bare O vacancy. None under −4 was tried, and those over +4 only for some impurities and added protons. The defect's own images are removed by that model too, with static permittivities, and its cell is lined up with the clean stack at the far atoms. The PAW files are F, Ga_d, Hf_sv_GW, In_d, O and Zn. VASP's warning from BRMIX comes once, as a charged cell's run starts from neutral atoms' densities, and is harmless there. Where mixing didn't settle, a run went on by direct minimisation, and any error from FEXCP is that first try's.", "known_errors": "Against measurements, this study's HSE06 values (r²SCAN's at metals) were off on average by 0.32 eV (28.4%) in 55 shifts of atoms at interfaces or defects (with the right sign in 50 of the 51 of 0.3 eV or more), 0.33 eV (12.1%) in 16 shifts between layers (with the right sign in 16 of the 16 of 0.3 eV or more) and 0.42 eV (42% of a typical shift of 1 eV) in 38 lines counted from another element's or from a metal's Fermi level. Our marks are 25% with nine right signs in ten for each of the first two groups, and 0.5 eV for the third. By those, the first misses. Without GeO₂'s values, whose miss led us to change Ge's PAW file, the first group was 0.29 eV (26.6%) off, and the first misses. 49 more measured values have no calculated one. A measured peak's assignment to a bonding is itself often inferred, and some were measured on another shell, as Ga's and Ge's 3d. Of the shifts in the first two groups, O's 12 were 0.50 eV (32.1%) off. As a test of the frozen core, HSE06's shifts between gas molecules were set against all-electron ΔSCF in PySCF: F 1s was, on average over 9 shifts, 0.05 eV (3%) off, mostly too large; Hf 4f was, on average over 3 shifts, 0.29 eV (21%) too large; O 1s was, on average over 15 shifts, 0.02 eV (1%) off. In r²SCAN, a cell of twice the area moved six shifts in three clean stacks by up to 0.04 eV (4% of a shift of 1 eV), and a 4 × 4 mesh of k-points by up to 0.01. A shift between two layers includes this model's interface dipole. Its error can only be judged from the band offsets, which have the functional's own error too. Over this study's defects the size checks average 0.02, 0.03 and 0.07 eV at charges 0, ±1 and ±2 (about 9, 3 and 6% of the initial-state changes), though far-reaching forms have none. At ±3 and ±4, where few have one, the correction for the defect's images averages 0.4 eV (25%). No higher charge has one, so those are the least sure. ", "notes": ["With the defect in charge 0, 4 bonds beyond the defect's own atoms have formed or broken, so the changes include a rearrangement of the stack."], "conventions": "A shift is positive where the binding energy is higher, and counts from a layer's mean line in the clean stack: Hf 4f and O 1s from that of the amorphous HfO₂ and O 1s from that of the amorphous InGa₃Zn₂O₈. A mean line is that of the layer's regular inner atoms, with their mean initial state and the mean screening of up to three of them. A shift's initial-state part is that of the core's Kohn–Sham level in the ground state, and its final-state part is the rest, which comes from how the hole is screened. Where both layers have an element, each atom's shift counts from the layer in which it lies. No shift between the two layers is given, since this model's interface dipole is probably far from a real stack's. Each binding energy is calculated as a difference from the same line in a gas, and put on an absolute scale by the measured F 1s at 694.23 eV in HF (as given in Huang, J. Chem. Theory Comput., 20, 7990, 2024) and O 1s at 539.9 eV in H₂O (as given in Huang, J. Chem. Theory Comput., 20, 7990, 2024). A shift uses no measured value. The valence edge of amorphous InGa₃Zn₂O₈ is its bulk's, at the layer's middle in the clean stack, in each functional's own bands, and a crystal's includes spin–orbit coupling. Its distance from this cell's last filled level is our DFT code's, with r²SCAN's for PBEsol. A measurement from the Fermi level is higher by that level's height over the edge. An IAO charge is an atom's charge in our DFT code's intrinsic atomic orbitals, in HSE06, without the hole. Atoms keep their numbers in the clean stack. A depth counts from the plane that divides two layers, which an interface's own atoms can lie on either side of. Interface 1 is amorphous InGa₃Zn₂O₈ under amorphous HfO₂. Interface 2 is amorphous InGa₃Zn₂O₈ over amorphous HfO₂. Added atoms follow the last. A change is an atom's binding energy with the defect, less its own in the clean stack. Places in Å count from the defect's centre, with z across the layers.", "mean_lines_of_the_clean_stack": [{"line": "O 1s", "layer": "amorphous InGa₃Zn₂O₈", "inner_atoms": 45, "of_which_a_hole_counts_in_the_mean": 3, "shift_eV": "the zero", "O 1s binding energy from the valence edge of amorphous InGa₃Zn₂O₈, eV": {"HSE06": 528.02, "r²SCAN": 528.84, "PBEsol": 529.15}, "standard_deviation_of_their_initial_state_shifts_in_PBEsol_eV": 0.37, "slope_of_the_layer's_initial_state_shifts_along_z_in_PBEsol_eV_per_nm": 0.4, "part of the line that is screening by the other layers, in the continuum model, eV": -0.01}, {"line": "Hf 4f", "layer": "amorphous HfO₂", "inner_atoms": 20, "of_which_a_hole_counts_in_the_mean": 3, "shift_eV": "the zero", "Hf 4f binding energy on a scale that puts the mean O 1s line of the amorphous HfO₂ at 531 eV, less that of gaseous HfF₄ from the vacuum, eV": {"HSE06": -7.89, "r²SCAN": -7.83, "PBEsol": -7.97}, "standard_deviation_of_their_initial_state_shifts_in_PBEsol_eV": 0.17, "slope_of_the_layer's_initial_state_shifts_along_z_in_PBEsol_eV_per_nm": 0.06, "part of the line that is screening by the other layers, in the continuum model, eV": 0.01}, {"line": "O 1s", "layer": "amorphous HfO₂", "inner_atoms": 43, "of_which_a_hole_counts_in_the_mean": 3, "shift_eV": "the zero", "standard_deviation_of_their_initial_state_shifts_in_PBEsol_eV": 0.21, "slope_of_the_layer's_initial_state_shifts_along_z_in_PBEsol_eV_per_nm": 0.06, "part of the line that is screening by the other layers, in the continuum model, eV": 0.01}], "the_same_atoms_in_the_clean_stack": [{"atom": "Hf144", "place": "0.2 Å into the amorphous HfO₂ from interface 1", "bonds_angstrom": {"O113": 2.034, "O237": 2.05, "O128": 2.059, "O91": 2.139, "O193": 2.145, "O212": 2.206, "O195": 2.276}, "iao_charge": 1.48, "Hf 4f shift, eV": {"HSE06": -0.48, "r²SCAN": -0.45, "PBEsol": -0.47}, "parts_of_PBEsol's_shift_eV": {"initial_state": -0.49, "final_state": 0.02}}, {"atom": "O97", "place": "3.4 Å into the amorphous HfO₂ from interface 1", "bonds_angstrom": {"Hf163": 2.107, "Hf172": 2.19, "Hf179": 2.205, "Hf178": 2.209}, "iao_charge": -0.77, "O 1s shift, eV": {"HSE06": 0.12, "r²SCAN": 0.07, "PBEsol": 0.1}, "parts_of_PBEsol's_shift_eV": {"initial_state": 0.05, "final_state": 0.05}}], "with_the_defect": [{"charge": "0", "net_spin_moment_mu_B": 0, "place": "0.2 Å into the amorphous HfO₂ from interface 1", "new_bonds_angstrom": {"Zn57–F262": 2.16, "O64–Hf173": 2.15, "O89–Hf174": 2.23, "Hf144–F261": 2.14, "Hf144–F262": 2.5, "Hf178–F261": 2.16, "Hf178–F262": 2.25}, "broken_bonds_angstrom": {"O89–Hf173": 3.02, "O109–Hf147": 3.19}, "atoms_with_a_hole": [{"atom": "F261", "which": "added", "place": "0.5 Å into the amorphous HfO₂ from interface 1", "bonds_angstrom": {"Hf144": 2.139, "Hf178": 2.162}, "bond_angles_degrees": [100], "iao_charge": -0.48, "F 1s binding energy on a scale that puts the mean O 1s line of the amorphous HfO₂ at 531 eV, eV": {"HSE06": 686.3, "r²SCAN": 686.37, "PBEsol": 686.1}}, {"atom": "F262", "which": "added", "place": "at interface 1", "bonds_angstrom": {"Zn57": 2.161, "Hf178": 2.248, "Hf144": 2.503}, "bond_angles_degrees": [82, 87, 102], "iao_charge": -0.63, "F 1s binding energy on a scale that puts the mean O 1s line of the amorphous HfO₂ at 531 eV, eV": {"HSE06": 685.25, "r²SCAN": 685.32, "PBEsol": 685.08}}, {"atom": "Hf144", "which": "bonded to the added F", "place": "0.2 Å into the amorphous HfO₂ from interface 1", "bonds_angstrom": {"O128": 2.021, "O237": 2.031, "O193": 2.112, "F261": 2.139, "O91": 2.158, "O212": 2.161, "O195": 2.318, "F262": 2.503}, "iao_charge": 1.54, "Hf 4f shift, eV": {"HSE06": 0.0, "r²SCAN": 0.01, "PBEsol": -0.04}, "parts_of_PBEsol's_shift_eV": {"initial_state": -0.09, "final_state": 0.05}, "change_eV": {"HSE06": 0.49, "r²SCAN": 0.46, "PBEsol": 0.43}, "parts_of_PBEsol's_change_eV": {"initial_state": 0.41, "final_state": 0.02}}, {"atom": "O97", "which": "3.6 Å from the defect's centre", "place": "3.4 Å into the amorphous HfO₂ from interface 1", "bonds_angstrom": {"Hf163": 2.05, "Hf172": 2.096, "Hf179": 2.181, "Hf178": 2.796}, "iao_charge": -0.78, "O 1s shift, eV": {"HSE06": -0.38, "r²SCAN": -0.4, "PBEsol": -0.37}, "parts_of_PBEsol's_shift_eV": {"initial_state": -0.35, "final_state": -0.02}, "change_eV": {"HSE06": -0.5, "r²SCAN": -0.47, "PBEsol": -0.47}, "parts_of_PBEsol's_change_eV": {"initial_state": -0.41, "final_state": -0.06}}], "near_atoms_angstrom": {"F261": [0.7, -0.77, 0.3], "F262": [-0.86, 0.97, -0.22], "Hf178": [-0.83, -0.18, 1.71], "Hf144": [1.63, 1.12, -0.03], "O193": [0.54, 1.39, 1.75], "O212": [1.28, 0.82, -2.14], "In23": [0.85, -1.34, -2.12], "O114": [-0.99, -2.18, -1.44], "O137": [-1.11, -2.22, 1.44], "O91": [2.88, -0.51, -0.7], "Zn57": [-0.73, 3.02, 0.46], "O237": [1.03, 3.01, -0.48], "O117": [-2.68, 0.56, 1.78], "Zn51": [-2.28, -0.87, -2.22], "Ga12": [-0.07, 1.53, -3.16], "O97": [1.54, -0.43, 3.18], "O259": [1.63, -3.05, -1.05], "O257": [-3.49, -0.62, -0.8], "O242": [2.18, -2.5, 1.93], "Hf147": [3.18, -2.22, 0.2], "O227": [-1.42, 2.6, -2.73]}, "PBEsol's initial-state changes of the near atoms' lines, with no hole, eV": {"Hf178 4f": 0.07, "Hf144 4f": 0.41, "O193 1s": -0.21, "O212 1s": 0.25, "In23 3d": 0.34, "O114 1s": 0.2, "O137 1s": -0.08, "O91 1s": 0.06, "Zn57 2p": -0.29, "O237 1s": -0.01, "O117 1s": -0.23, "Zn51 2p": 0.11, "Ga12 2p": 0.05, "O97 1s": -0.41, "O259 1s": 0.03, "O257 1s": -0.03, "O242 1s": -0.13, "Hf147 4f": 0.12, "O227 1s": -0.03}}], "agreement_of_the_functionals_on_the_changes": {"margin": 0.1, "all methods": {"on_each_atom's_sign": {"agree": 2, "disagree": 0}, "on_each_pair's_order": {"agree": 1, "disagree": 0}}, "r²SCAN against HSE06": {"on_each_atom's_sign": {"agree": 2, "disagree": 0}, "on_each_pair's_order": {"agree": 1, "disagree": 0}, "mean_difference": 0.0, "mean_absolute_difference_as_percent_of_the_mean_size": 6.1, "mean_absolute_difference_in_changes_between_atoms_as_percent_of_their_mean_size": 6.1}, "PBEsol against HSE06": {"on_each_atom's_sign": {"agree": 2, "disagree": 0}, "on_each_pair's_order": {"agree": 1, "disagree": 0}, "mean_difference": -0.015, "mean_absolute_difference_as_percent_of_the_mean_size": 9.1, "mean_absolute_difference_in_changes_between_atoms_as_percent_of_their_mean_size": 9.1}}, "median minutes for one hole on 32 CPUs, with each functional starting from the last one's orbitals": {"PBEsol": 9.9, "r²SCAN": 8.4, "HSE06": 94.7}, "run_times": ["single points of the ground state in VASP, in PBEsol, then r²SCAN, then HSE06, 2 runs (260 to 261 atoms): 9,254 to 10,114 s each on 32 vCPUs (AMD EPYC).", "single points with a core hole in VASP, in PBEsol, then r²SCAN, then HSE06, 15 runs (260 to 261 atoms): 5,369 to 9,858 s each on 32 vCPUs (AMD EPYC, Intel Xeon)."]}